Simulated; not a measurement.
{"formula": "BaO", "space_group": "P6_3/mmc", "property": "Seebeck coefficient against doping and temperature", "of": {"carriers": "holes"}, "method": {"name": "Boltzmann equation at a constant relaxation time, on r²SCAN's bands with spin–orbit coupling and without rVV10", "program": "The DFT code and BoltzTraP2 26.3.1", "known_error": "In our only tests with gaps over 1 eV in r²SCAN, on three oxides and TiCoSb, whose gaps reach 2.2 eV, it fell short of all 14 measured coefficients, typically by a third."}, "notes": ["BoltzTraP2 interpolated the bands from 128 k-points that symmetry leaves distinct, and misses further points near the edges by about 1 meV.", "Each mass is that of one parabolic band with as many holes and the same conductivity or Seebeck coefficient.", "The values without an axis are for grains of all orientations side by side.", "While one sign of carrier conducts, the coefficient depends on how the relaxation time changes with energy, and not on its length. The second set of values has scattering in proportion to the density of states, which in doped crystals missed measurements by more, nearly always falling short, and sometimes had the wrong sign.", "Doping only moves the Fermi level in the static crystal's bands, which is crude at 10²¹ per cm³. Phonon drag and polarons are left out, and whether the crystal can be so doped or so heated isn't calculated.", "The remaining notes are on the crystal's structure and ground state.", "The gap in r²SCAN+rVV10 is typically 20 to 30% too narrow, by our tests."], "caution": "Some of these results are doubtful; see the notes after them.", "structure": {"cell": {"a": 4.519, "c": 5.552}, "sites": [["Ba", "2c", "1/3", "2/3", 0.25], ["O", "2d", "1/3", "2/3", 0.75]], "relaxed_in": "r²SCAN+rVV10", "starting_structure": "a calculated one from the Materials Project"}, "values": {"net_doping_per_cm3": [1e+18, 1e+19, 1e+20, 1e+21], "seebeck_coefficient_microvolt_per_K": {"300 K": [664, 466, 273, 109], "600 K": [760, 562, 365, 180], "900 K": [813, 615, 417, 225]}, "seebeck_coefficient_with_scattering_by_density_of_states_microvolt_per_K": {"300 K": [595, 398, 210, 66], "600 K": [695, 497, 301, 124], "900 K": [750, 552, 355, 167]}, "seebeck_coefficient_by_axis_microvolt_per_K": {"a": {"300 K": [652, 454, 262, 105], "600 K": [749, 551, 354, 170], "900 K": [801, 603, 405, 214]}, "c": {"300 K": [689, 490, 293, 117], "600 K": [778, 580, 382, 194], "900 K": [830, 632, 434, 240]}}, "conductivity_over_relaxation_time_1e18_per_ohm_m_s": {"300 K": [0.019, 0.19, 1.9, 18], "600 K": [0.018, 0.18, 1.8, 17], "900 K": [0.016, 0.16, 1.6, 16]}, "conductivity_over_relaxation_time_by_axis_1e18_per_ohm_m_s": {"a": {"300 K": [0.019, 0.19, 1.9, 17], "600 K": [0.017, 0.17, 1.7, 15], "900 K": [0.014, 0.14, 1.4, 13]}, "c": {"300 K": [0.018, 0.18, 1.9, 21], "600 K": [0.02, 0.2, 2.0, 21], "900 K": [0.02, 0.2, 2.0, 20]}}, "fermi_level_below_the_valence_band_top_eV": {"300 K": [-0.13, -0.07, 0.0, 0.09], "600 K": [-0.32, -0.2, -0.08, 0.06], "900 K": [-0.54, -0.36, -0.18, 0.02]}, "conductivity_mass_in_electron_masses": {"300 K": [1.5, 1.5, 1.5, 1.5], "600 K": [1.6, 1.6, 1.6, 1.6], "900 K": [1.7, 1.7, 1.7, 1.8]}, "seebeck_mass_in_electron_masses": {"300 K": [3.7, 3.7, 3.8, 4.0], "600 K": [3.9, 3.9, 4.0, 4.0], "900 K": [4.0, 4.0, 4.0, 4.0]}, "highest_power_factor_over_relaxation_time_1e10_W_per_m_K2_s": {"300 K": 22, "600 K": 55, "900 K": 79}, "doping_at_that_power_factor_per_cm3": {"300 K": 9e+20, "600 K": 1e+21, "900 K": 1e+21}, "seebeck_coefficient_at_that_power_factor_microvolt_per_K": {"300 K": 118, "600 K": 180, "900 K": 225}, "gap_of_these_bands_eV": 2.51}, "ground_state": {"method": "r²SCAN+rVV10", "program": "dft", "energy_above_hull_meV_per_atom": 69, "magnetic_order": "none"}, "notes_on_the_results": {"notes": ["The bands have a gap of 2.51 eV, against a gap of 2.53 eV without spin–orbit coupling. Without spin–orbit coupling the ground state has a narrower gap, of 2.39 eV, but these bands' own was kept.", "Within 0.3 eV of their top, the valence bands have maxima at K (2 valleys), at Γ (one valley, 0.02 eV lower) and at K (2 valleys, 0.28 eV lower). Valleys with a barrier of under 15 meV between them count as one.", "The highest power factor is sought among the dopings of 10¹⁷ to 10²¹ per cm³ that give the coefficient the carriers' own sign, and leave the Fermi level within 0.5 eV of the gap. At 600 and 900 K it is still rising at one of those limits.", "The remaining notes are on the crystal's structure and ground state.", "The crystal's relaxation began in space group P6_3mc with 4 atoms in the primitive cell, and ended within 0.03 Å of the higher symmetry of space group P6_3/mmc.", "The crystal lies 69 meV per atom above another structure of this formula, a measured one (COD 9008599) in space group Fm-3m."]}, "run_times": {"this_property": ["r²SCAN single point, 2 runs (4 atoms): 5 s (100 k-points) and 5 s (448 k-points) on 4 vCPUs (AMD EPYC).", "r²SCAN single point with band energies, 2 runs (4 atoms, 100 k-points): 6 s (bands at 6 k-points) and 7 s (bands at 72 k-points) on 4 vCPUs (AMD EPYC).", "r²SCAN+SOC single point with band energies, 3 runs (4 atoms, 100 k-points): from 9 s (bands at 23 k-points) to 17 s (bands at 89 k-points) on 4 vCPUs (AMD EPYC), summing to 36 s.", "BoltzTraP2, band interpolation and Boltzmann transport (4 atoms, 8 bands, 128 irreducible k-points): 6 s on 4 vCPUs (Intel Xeon).", "BoltzTraP2, band interpolation and search for valleys (4 atoms, 8 bands, 128 irreducible k-points): 3 s on 4 vCPUs (Intel Xeon).", "Together these used 4.5 vCPU-minutes."]}}